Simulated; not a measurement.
{"series": "on α-cristobalite SiO₂(101) with 4.9 single silanols per nm²: first AlCl₃ monomer binds at O–H and loses Cl as HCl; and in this step HY replaces the grafted group's Cl with Y, releasing HCl", "what_changes": "the molecule HY", "about": "These values are gathered from the members' own records, and the series may have further members that aren't given here. A pair of members is compared in the methods that have both. The methods disagree on it if two put it in opposite orders, each by more than any stated margin, and it's otherwise too close to tell if one is within that margin. Signs are counted likewise. A percentage is null where the mean size is within the margin. Agreement between methods doesn't show that they're right.", "quantities": [{"quantity": "the barrier from the lowest earlier minimum on the surface to the saddle, in eV", "methods_and_checks": [{"for": ["H₂", "H₂O₂"], "about": "Plane-wave PAW DFT on slabs in VASP 6.6.1, with no zero-point terms. A learned potential proposed the structures, r²SCAN+rVV10 converged them, and any other method is a single point on those. This sort of step missed our check against measurements. Against 4 measured apparent activation energies, of silanes with silica's OH and of water with Al–CH₃, with zero-point terms added, r²SCAN+rVV10 was off by 0.27 eV on average (31% of their mean size), and too low in 2. On the same structures the error was 0.26 eV (30%) in HSE06-D3(BJ), 0.28 eV (33%) in rev-vdW-DF2, 0.48 eV (56%) in RPBE. Of 5 differences over 0.3 eV between those cases, r²SCAN+rVV10 had the right sign in 3, and was off by 0.45 eV (55%) on average. One reference was measured in supercritical CO₂, and one is our slope through two measured rates. No barrier of a metal precursor, or on a nitride, was checked. As a rough test of energies, one molecule's ligand exchanges in r²SCAN+rVV10 released this share of a whole cycle's measured heat, which includes the film's condensation: 72% for Al₂O₃. These checks, and any counts of repeated searches, are from calculations in our DFT code, another code. On our DFT code's structures for 81 cases, VASP's barriers and energies differed from that code's by a mean 0.016 eV in r²SCAN+rVV10 (1.4% of their mean size), by 0.009 eV or less in HSE06-D3(BJ) and RPBE (under 1%), and by 0.031 eV in rev-vdW-DF2 (3%). In the 38 quickest of 64 cases that were repeated whole, r²SCAN+rVV10's values differed by a median 0.013 eV (1%). But three of those searches ended with another path or site, and had values up to fourfold, or 1.5 eV, apart. RPBE has no dispersion term, so can put a state that dispersion binds, as it does a large adsorbed molecule, far too high. The methods' agreement is therefore also counted without it."}, {"for": ["N₂H₄"], "about": "Plane-wave PAW DFT on slabs in VASP 6.6.1, with no zero-point terms. A learned potential proposed the structures, r²SCAN+rVV10 converged them, and any other method is a single point on those. This sort of step missed our check against measurements. Against 4 measured apparent activation energies, of silanes with silica's OH and of water with Al–CH₃, with zero-point terms added, r²SCAN+rVV10 was off by 0.27 eV on average (31% of their mean size), and too low in 2. On the same structures the error was 0.26 eV (30%) in HSE06-D3(BJ), 0.28 eV (33%) in rev-vdW-DF2, 0.48 eV (56%) in RPBE. Of 5 differences over 0.3 eV between those cases, r²SCAN+rVV10 had the right sign in 3, and was off by 0.45 eV (55%) on average. One reference was measured in supercritical CO₂, and one is our slope through two measured rates. No barrier of a metal precursor, or on a nitride, was checked. As a rough test of energies, one molecule's ligand exchanges in r²SCAN+rVV10 released this share of a whole cycle's measured heat, which includes the film's condensation: 72% for Al₂O₃. These checks, and any counts of repeated searches, are from calculations in our DFT code, another code. On our DFT code's structures for 81 cases, VASP's barriers and energies differed from that code's by a mean 0.016 eV in r²SCAN+rVV10 (1.4% of their mean size), by 0.009 eV or less in HSE06-D3(BJ) and RPBE (under 1%), and by 0.031 eV in rev-vdW-DF2 (3%). In the 38 quickest of 64 cases that were repeated whole, r²SCAN+rVV10's values differed by a median 0.013 eV (1%). But three of those searches ended with another path or site, and had values up to fourfold, or 1.5 eV, apart. RPBE has no dispersion term, so can put a state that dispersion binds, as it does a large adsorbed molecule, far too high. The methods' agreement is therefore also counted without it. A value “on a cluster” is a hybrid's on the slab, corrected to the named method on a cluster that is cut from it, and so isn't independent of that hybrid's."}], "members": [{"member": "H₂", "r²SCAN+rVV10": 1.82, "HSE06-D3(BJ)": 1.87, "rev-vdW-DF2": 1.77, "RPBE": 1.98}, {"member": "H₂O₂", "note": "Its own record lists a doubt.", "r²SCAN+rVV10": 1.25, "HSE06-D3(BJ)": 1.31, "rev-vdW-DF2": 1.19, "RPBE": 1.31}, {"member": "N₂H₄", "note": "Only a part of the step has a saddle."}], "agreement": {"margin": 0.03, "all methods but RPBE": {"on_each_member's_sign": {"agree": 2, "disagree": 0}, "on_each_pair's_order": {"agree": 1, "disagree": 0}}, "all methods": {"on_each_member's_sign": {"agree": 2, "disagree": 0}, "on_each_pair's_order": {"agree": 1, "disagree": 0}}, "HSE06-D3(BJ) against r²SCAN+rVV10": {"on_each_member's_sign": {"agree": 2, "disagree": 0}, "on_each_pair's_order": {"agree": 1, "disagree": 0}, "mean_difference": 0.055, "mean_absolute_difference_as_percent_of_the_mean_size": 3.6, "mean_absolute_difference_in_changes_between_members_as_percent_of_their_mean_size": 1.8}, "rev-vdW-DF2 against r²SCAN+rVV10": {"on_each_member's_sign": {"agree": 2, "disagree": 0}, "on_each_pair's_order": {"agree": 1, "disagree": 0}, "mean_difference": -0.055, "mean_absolute_difference_as_percent_of_the_mean_size": 3.6, "mean_absolute_difference_in_changes_between_members_as_percent_of_their_mean_size": 1.8}, "RPBE against r²SCAN+rVV10": {"on_each_member's_sign": {"agree": 2, "disagree": 0}, "on_each_pair's_order": {"agree": 1, "disagree": 0}, "mean_difference": 0.11, "mean_absolute_difference_as_percent_of_the_mean_size": 7.2, "mean_absolute_difference_in_changes_between_members_as_percent_of_their_mean_size": 17.5}}}, {"quantity": "the largest rise on the whole way from the reactants to the products, any desorption included, in eV", "methods_and_checks": [{"for": ["H₂", "H₂O₂"], "about": "Plane-wave PAW DFT on slabs in VASP 6.6.1, with no zero-point terms. A learned potential proposed the structures, r²SCAN+rVV10 converged them, and any other method is a single point on those. This sort of step missed our check against measurements. Against 4 measured apparent activation energies, of silanes with silica's OH and of water with Al–CH₃, with zero-point terms added, r²SCAN+rVV10 was off by 0.27 eV on average (31% of their mean size), and too low in 2. On the same structures the error was 0.26 eV (30%) in HSE06-D3(BJ), 0.28 eV (33%) in rev-vdW-DF2, 0.48 eV (56%) in RPBE. Of 5 differences over 0.3 eV between those cases, r²SCAN+rVV10 had the right sign in 3, and was off by 0.45 eV (55%) on average. One reference was measured in supercritical CO₂, and one is our slope through two measured rates. No barrier of a metal precursor, or on a nitride, was checked. As a rough test of energies, one molecule's ligand exchanges in r²SCAN+rVV10 released this share of a whole cycle's measured heat, which includes the film's condensation: 72% for Al₂O₃. These checks, and any counts of repeated searches, are from calculations in our DFT code, another code. On our DFT code's structures for 81 cases, VASP's barriers and energies differed from that code's by a mean 0.016 eV in r²SCAN+rVV10 (1.4% of their mean size), by 0.009 eV or less in HSE06-D3(BJ) and RPBE (under 1%), and by 0.031 eV in rev-vdW-DF2 (3%). In the 38 quickest of 64 cases that were repeated whole, r²SCAN+rVV10's values differed by a median 0.013 eV (1%). But three of those searches ended with another path or site, and had values up to fourfold, or 1.5 eV, apart. RPBE has no dispersion term, so can put a state that dispersion binds, as it does a large adsorbed molecule, far too high. The methods' agreement is therefore also counted without it."}, {"for": ["N₂H₄"], "about": "Plane-wave PAW DFT on slabs in VASP 6.6.1, with no zero-point terms. A learned potential proposed the structures, r²SCAN+rVV10 converged them, and any other method is a single point on those. This sort of step missed our check against measurements. Against 4 measured apparent activation energies, of silanes with silica's OH and of water with Al–CH₃, with zero-point terms added, r²SCAN+rVV10 was off by 0.27 eV on average (31% of their mean size), and too low in 2. On the same structures the error was 0.26 eV (30%) in HSE06-D3(BJ), 0.28 eV (33%) in rev-vdW-DF2, 0.48 eV (56%) in RPBE. Of 5 differences over 0.3 eV between those cases, r²SCAN+rVV10 had the right sign in 3, and was off by 0.45 eV (55%) on average. One reference was measured in supercritical CO₂, and one is our slope through two measured rates. No barrier of a metal precursor, or on a nitride, was checked. As a rough test of energies, one molecule's ligand exchanges in r²SCAN+rVV10 released this share of a whole cycle's measured heat, which includes the film's condensation: 72% for Al₂O₃. These checks, and any counts of repeated searches, are from calculations in our DFT code, another code. On our DFT code's structures for 81 cases, VASP's barriers and energies differed from that code's by a mean 0.016 eV in r²SCAN+rVV10 (1.4% of their mean size), by 0.009 eV or less in HSE06-D3(BJ) and RPBE (under 1%), and by 0.031 eV in rev-vdW-DF2 (3%). In the 38 quickest of 64 cases that were repeated whole, r²SCAN+rVV10's values differed by a median 0.013 eV (1%). But three of those searches ended with another path or site, and had values up to fourfold, or 1.5 eV, apart. RPBE has no dispersion term, so can put a state that dispersion binds, as it does a large adsorbed molecule, far too high. The methods' agreement is therefore also counted without it. A value “on a cluster” is a hybrid's on the slab, corrected to the named method on a cluster that is cut from it, and so isn't independent of that hybrid's."}], "members": [{"member": "H₂", "r²SCAN+rVV10": 1.82, "HSE06-D3(BJ)": 1.87, "rev-vdW-DF2": 1.77, "RPBE": 1.98}, {"member": "H₂O₂", "note": "Its own record lists a doubt.", "r²SCAN+rVV10": 1.25, "HSE06-D3(BJ)": 1.31, "rev-vdW-DF2": 1.19, "RPBE": 1.31}, {"member": "N₂H₄", "r²SCAN+rVV10": 1.88, "CCSD(T) on a cluster": 1.84, "HSE06-D3(BJ)": 1.95, "rev-vdW-DF2": 1.74, "RPBE": 1.68, "ωB97M-V on a cluster": 1.85}], "agreement": {"margin": 0.03, "all methods but RPBE and CCSD(T) on a cluster and ωB97M-V on a cluster": {"on_each_member's_sign": {"agree": 3, "disagree": 0}, "on_each_pair's_order": {"agree": 2, "disagree": 0, "too_close_to_tell": 1}}, "all methods": {"on_each_member's_sign": {"agree": 3, "disagree": 0}, "on_each_pair's_order": {"agree": 2, "disagree": 1}}, "HSE06-D3(BJ) against r²SCAN+rVV10": {"on_each_member's_sign": {"agree": 3, "disagree": 0}, "on_each_pair's_order": {"agree": 3, "disagree": 0}, "mean_difference": 0.06, "mean_absolute_difference_as_percent_of_the_mean_size": 3.6, "mean_absolute_difference_in_changes_between_members_as_percent_of_their_mean_size": 3.2}, "rev-vdW-DF2 against r²SCAN+rVV10": {"on_each_member's_sign": {"agree": 3, "disagree": 0}, "on_each_pair's_order": {"agree": 2, "disagree": 0, "too_close_to_tell": 1}, "mean_difference": -0.0833, "mean_absolute_difference_as_percent_of_the_mean_size": 5.1, "mean_absolute_difference_in_changes_between_members_as_percent_of_their_mean_size": 14.3}, "RPBE against r²SCAN+rVV10": {"on_each_member's_sign": {"agree": 3, "disagree": 0}, "on_each_pair's_order": {"agree": 2, "disagree": 1}, "mean_difference": 0.00667, "mean_absolute_difference_as_percent_of_the_mean_size": 8.5, "mean_absolute_difference_in_changes_between_members_as_percent_of_their_mean_size": 57.1}}}, {"quantity": "the saddle's energy from the gas, in eV", "methods_and_checks": [{"for": ["H₂", "H₂O₂"], "about": "Plane-wave PAW DFT on slabs in VASP 6.6.1, with no zero-point terms. A learned potential proposed the structures, r²SCAN+rVV10 converged them, and any other method is a single point on those. This sort of step missed our check against measurements. Against 4 measured apparent activation energies, of silanes with silica's OH and of water with Al–CH₃, with zero-point terms added, r²SCAN+rVV10 was off by 0.27 eV on average (31% of their mean size), and too low in 2. On the same structures the error was 0.26 eV (30%) in HSE06-D3(BJ), 0.28 eV (33%) in rev-vdW-DF2, 0.48 eV (56%) in RPBE. Of 5 differences over 0.3 eV between those cases, r²SCAN+rVV10 had the right sign in 3, and was off by 0.45 eV (55%) on average. One reference was measured in supercritical CO₂, and one is our slope through two measured rates. No barrier of a metal precursor, or on a nitride, was checked. As a rough test of energies, one molecule's ligand exchanges in r²SCAN+rVV10 released this share of a whole cycle's measured heat, which includes the film's condensation: 72% for Al₂O₃. These checks, and any counts of repeated searches, are from calculations in our DFT code, another code. On our DFT code's structures for 81 cases, VASP's barriers and energies differed from that code's by a mean 0.016 eV in r²SCAN+rVV10 (1.4% of their mean size), by 0.009 eV or less in HSE06-D3(BJ) and RPBE (under 1%), and by 0.031 eV in rev-vdW-DF2 (3%). In the 38 quickest of 64 cases that were repeated whole, r²SCAN+rVV10's values differed by a median 0.013 eV (1%). But three of those searches ended with another path or site, and had values up to fourfold, or 1.5 eV, apart. RPBE has no dispersion term, so can put a state that dispersion binds, as it does a large adsorbed molecule, far too high. The methods' agreement is therefore also counted without it."}, {"for": ["N₂H₄"], "about": "Plane-wave PAW DFT on slabs in VASP 6.6.1, with no zero-point terms. A learned potential proposed the structures, r²SCAN+rVV10 converged them, and any other method is a single point on those. This sort of step missed our check against measurements. Against 4 measured apparent activation energies, of silanes with silica's OH and of water with Al–CH₃, with zero-point terms added, r²SCAN+rVV10 was off by 0.27 eV on average (31% of their mean size), and too low in 2. On the same structures the error was 0.26 eV (30%) in HSE06-D3(BJ), 0.28 eV (33%) in rev-vdW-DF2, 0.48 eV (56%) in RPBE. Of 5 differences over 0.3 eV between those cases, r²SCAN+rVV10 had the right sign in 3, and was off by 0.45 eV (55%) on average. One reference was measured in supercritical CO₂, and one is our slope through two measured rates. No barrier of a metal precursor, or on a nitride, was checked. As a rough test of energies, one molecule's ligand exchanges in r²SCAN+rVV10 released this share of a whole cycle's measured heat, which includes the film's condensation: 72% for Al₂O₃. These checks, and any counts of repeated searches, are from calculations in our DFT code, another code. On our DFT code's structures for 81 cases, VASP's barriers and energies differed from that code's by a mean 0.016 eV in r²SCAN+rVV10 (1.4% of their mean size), by 0.009 eV or less in HSE06-D3(BJ) and RPBE (under 1%), and by 0.031 eV in rev-vdW-DF2 (3%). In the 38 quickest of 64 cases that were repeated whole, r²SCAN+rVV10's values differed by a median 0.013 eV (1%). But three of those searches ended with another path or site, and had values up to fourfold, or 1.5 eV, apart. RPBE has no dispersion term, so can put a state that dispersion binds, as it does a large adsorbed molecule, far too high. The methods' agreement is therefore also counted without it. A value “on a cluster” is a hybrid's on the slab, corrected to the named method on a cluster that is cut from it, and so isn't independent of that hybrid's."}], "members": [{"member": "H₂", "r²SCAN+rVV10": 1.73, "HSE06-D3(BJ)": 1.75, "rev-vdW-DF2": 1.68, "RPBE": 1.98}, {"member": "H₂O₂", "note": "Its own record lists a doubt.", "r²SCAN+rVV10": 0.23, "HSE06-D3(BJ)": 0.41, "rev-vdW-DF2": 0.26, "RPBE": 0.87}, {"member": "N₂H₄", "note": "Only a part of the step has a saddle."}], "agreement": {"margin": 0.03, "all methods but RPBE": {"on_each_member's_sign": {"agree": 2, "disagree": 0}, "on_each_pair's_order": {"agree": 1, "disagree": 0}}, "all methods": {"on_each_member's_sign": {"agree": 2, "disagree": 0}, "on_each_pair's_order": {"agree": 1, "disagree": 0}}, "HSE06-D3(BJ) against r²SCAN+rVV10": {"on_each_member's_sign": {"agree": 2, "disagree": 0}, "on_each_pair's_order": {"agree": 1, "disagree": 0}, "mean_difference": 0.1, "mean_absolute_difference_as_percent_of_the_mean_size": 10.2, "mean_absolute_difference_in_changes_between_members_as_percent_of_their_mean_size": 10.7}, "rev-vdW-DF2 against r²SCAN+rVV10": {"on_each_member's_sign": {"agree": 2, "disagree": 0}, "on_each_pair's_order": {"agree": 1, "disagree": 0}, "mean_difference": -0.01, "mean_absolute_difference_as_percent_of_the_mean_size": 4.1, "mean_absolute_difference_in_changes_between_members_as_percent_of_their_mean_size": 5.3}, "RPBE against r²SCAN+rVV10": {"on_each_member's_sign": {"agree": 2, "disagree": 0}, "on_each_pair's_order": {"agree": 1, "disagree": 0}, "mean_difference": 0.445, "mean_absolute_difference_as_percent_of_the_mean_size": 45.4, "mean_absolute_difference_in_changes_between_members_as_percent_of_their_mean_size": 26.0}}}, {"quantity": "the adsorption energy, in eV", "methods_and_checks": [{"for": ["H₂", "H₂O₂"], "about": "Plane-wave PAW DFT on slabs in VASP 6.6.1, with no zero-point terms. A learned potential proposed the structures, r²SCAN+rVV10 converged them, and any other method is a single point on those. This sort of step missed our check against measurements. Against 4 measured apparent activation energies, of silanes with silica's OH and of water with Al–CH₃, with zero-point terms added, r²SCAN+rVV10 was off by 0.27 eV on average (31% of their mean size), and too low in 2. On the same structures the error was 0.26 eV (30%) in HSE06-D3(BJ), 0.28 eV (33%) in rev-vdW-DF2, 0.48 eV (56%) in RPBE. Of 5 differences over 0.3 eV between those cases, r²SCAN+rVV10 had the right sign in 3, and was off by 0.45 eV (55%) on average. One reference was measured in supercritical CO₂, and one is our slope through two measured rates. No barrier of a metal precursor, or on a nitride, was checked. As a rough test of energies, one molecule's ligand exchanges in r²SCAN+rVV10 released this share of a whole cycle's measured heat, which includes the film's condensation: 72% for Al₂O₃. These checks, and any counts of repeated searches, are from calculations in our DFT code, another code. On our DFT code's structures for 81 cases, VASP's barriers and energies differed from that code's by a mean 0.016 eV in r²SCAN+rVV10 (1.4% of their mean size), by 0.009 eV or less in HSE06-D3(BJ) and RPBE (under 1%), and by 0.031 eV in rev-vdW-DF2 (3%). In the 38 quickest of 64 cases that were repeated whole, r²SCAN+rVV10's values differed by a median 0.013 eV (1%). But three of those searches ended with another path or site, and had values up to fourfold, or 1.5 eV, apart. RPBE has no dispersion term, so can put a state that dispersion binds, as it does a large adsorbed molecule, far too high. The methods' agreement is therefore also counted without it."}, {"for": ["N₂H₄"], "about": "Plane-wave PAW DFT on slabs in VASP 6.6.1, with no zero-point terms. A learned potential proposed the structures, r²SCAN+rVV10 converged them, and any other method is a single point on those. This sort of step missed our check against measurements. Against 4 measured apparent activation energies, of silanes with silica's OH and of water with Al–CH₃, with zero-point terms added, r²SCAN+rVV10 was off by 0.27 eV on average (31% of their mean size), and too low in 2. On the same structures the error was 0.26 eV (30%) in HSE06-D3(BJ), 0.28 eV (33%) in rev-vdW-DF2, 0.48 eV (56%) in RPBE. Of 5 differences over 0.3 eV between those cases, r²SCAN+rVV10 had the right sign in 3, and was off by 0.45 eV (55%) on average. One reference was measured in supercritical CO₂, and one is our slope through two measured rates. No barrier of a metal precursor, or on a nitride, was checked. As a rough test of energies, one molecule's ligand exchanges in r²SCAN+rVV10 released this share of a whole cycle's measured heat, which includes the film's condensation: 72% for Al₂O₃. These checks, and any counts of repeated searches, are from calculations in our DFT code, another code. On our DFT code's structures for 81 cases, VASP's barriers and energies differed from that code's by a mean 0.016 eV in r²SCAN+rVV10 (1.4% of their mean size), by 0.009 eV or less in HSE06-D3(BJ) and RPBE (under 1%), and by 0.031 eV in rev-vdW-DF2 (3%). In the 38 quickest of 64 cases that were repeated whole, r²SCAN+rVV10's values differed by a median 0.013 eV (1%). But three of those searches ended with another path or site, and had values up to fourfold, or 1.5 eV, apart. RPBE has no dispersion term, so can put a state that dispersion binds, as it does a large adsorbed molecule, far too high. The methods' agreement is therefore also counted without it. A value “on a cluster” is a hybrid's on the slab, corrected to the named method on a cluster that is cut from it, and so isn't independent of that hybrid's."}], "members": [{"member": "H₂", "r²SCAN+rVV10": -0.09, "HSE06-D3(BJ)": -0.12, "rev-vdW-DF2": -0.08, "RPBE": 0.0}, {"member": "H₂O₂", "note": "Its own record lists a doubt.", "r²SCAN+rVV10": -1.01, "HSE06-D3(BJ)": -0.9, "rev-vdW-DF2": -0.93, "RPBE": -0.43}, {"member": "N₂H₄", "note": "In its adsorbed state a bond of the surface's own has already changed.", "r²SCAN+rVV10": -1.25, "CCSD(T) on a cluster": -1.21, "HSE06-D3(BJ)": -1.26, "rev-vdW-DF2": -1.18, "RPBE": -0.87, "ωB97M-V on a cluster": -1.2}], "agreement": {"margin": 0.03, "all methods but RPBE and CCSD(T) on a cluster and ωB97M-V on a cluster": {"on_each_member's_sign": {"agree": 3, "disagree": 0}, "on_each_pair's_order": {"agree": 3, "disagree": 0}}, "all methods": {"on_each_member's_sign": {"agree": 2, "disagree": 0, "too_close_to_tell": 1}, "on_each_pair's_order": {"agree": 3, "disagree": 0}}, "HSE06-D3(BJ) against r²SCAN+rVV10": {"on_each_member's_sign": {"agree": 3, "disagree": 0}, "on_each_pair's_order": {"agree": 3, "disagree": 0}, "mean_difference": 0.0233, "mean_absolute_difference_as_percent_of_the_mean_size": 6.4, "mean_absolute_difference_in_changes_between_members_as_percent_of_their_mean_size": 12.1}, "rev-vdW-DF2 against r²SCAN+rVV10": {"on_each_member's_sign": {"agree": 3, "disagree": 0}, "on_each_pair's_order": {"agree": 3, "disagree": 0}, "mean_difference": 0.0533, "mean_absolute_difference_as_percent_of_the_mean_size": 6.8, "mean_absolute_difference_in_changes_between_members_as_percent_of_their_mean_size": 6.0}, "RPBE against r²SCAN+rVV10": {"on_each_member's_sign": {"agree": 2, "disagree": 0, "too_close_to_tell": 1}, "on_each_pair's_order": {"agree": 3, "disagree": 0}, "mean_difference": 0.35, "mean_absolute_difference_as_percent_of_the_mean_size": 44.7, "mean_absolute_difference_in_changes_between_members_as_percent_of_their_mean_size": 42.2}}}, {"quantity": "the reaction energy, in eV", "methods_and_checks": [{"for": ["H₂", "H₂O₂"], "about": "Plane-wave PAW DFT on slabs in VASP 6.6.1, with no zero-point terms. A learned potential proposed the structures, r²SCAN+rVV10 converged them, and any other method is a single point on those. This sort of step missed our check against measurements. Against 4 measured apparent activation energies, of silanes with silica's OH and of water with Al–CH₃, with zero-point terms added, r²SCAN+rVV10 was off by 0.27 eV on average (31% of their mean size), and too low in 2. On the same structures the error was 0.26 eV (30%) in HSE06-D3(BJ), 0.28 eV (33%) in rev-vdW-DF2, 0.48 eV (56%) in RPBE. Of 5 differences over 0.3 eV between those cases, r²SCAN+rVV10 had the right sign in 3, and was off by 0.45 eV (55%) on average. One reference was measured in supercritical CO₂, and one is our slope through two measured rates. No barrier of a metal precursor, or on a nitride, was checked. As a rough test of energies, one molecule's ligand exchanges in r²SCAN+rVV10 released this share of a whole cycle's measured heat, which includes the film's condensation: 72% for Al₂O₃. These checks, and any counts of repeated searches, are from calculations in our DFT code, another code. On our DFT code's structures for 81 cases, VASP's barriers and energies differed from that code's by a mean 0.016 eV in r²SCAN+rVV10 (1.4% of their mean size), by 0.009 eV or less in HSE06-D3(BJ) and RPBE (under 1%), and by 0.031 eV in rev-vdW-DF2 (3%). In the 38 quickest of 64 cases that were repeated whole, r²SCAN+rVV10's values differed by a median 0.013 eV (1%). But three of those searches ended with another path or site, and had values up to fourfold, or 1.5 eV, apart. RPBE has no dispersion term, so can put a state that dispersion binds, as it does a large adsorbed molecule, far too high. The methods' agreement is therefore also counted without it."}, {"for": ["N₂H₄"], "about": "Plane-wave PAW DFT on slabs in VASP 6.6.1, with no zero-point terms. A learned potential proposed the structures, r²SCAN+rVV10 converged them, and any other method is a single point on those. This sort of step missed our check against measurements. Against 4 measured apparent activation energies, of silanes with silica's OH and of water with Al–CH₃, with zero-point terms added, r²SCAN+rVV10 was off by 0.27 eV on average (31% of their mean size), and too low in 2. On the same structures the error was 0.26 eV (30%) in HSE06-D3(BJ), 0.28 eV (33%) in rev-vdW-DF2, 0.48 eV (56%) in RPBE. Of 5 differences over 0.3 eV between those cases, r²SCAN+rVV10 had the right sign in 3, and was off by 0.45 eV (55%) on average. One reference was measured in supercritical CO₂, and one is our slope through two measured rates. No barrier of a metal precursor, or on a nitride, was checked. As a rough test of energies, one molecule's ligand exchanges in r²SCAN+rVV10 released this share of a whole cycle's measured heat, which includes the film's condensation: 72% for Al₂O₃. These checks, and any counts of repeated searches, are from calculations in our DFT code, another code. On our DFT code's structures for 81 cases, VASP's barriers and energies differed from that code's by a mean 0.016 eV in r²SCAN+rVV10 (1.4% of their mean size), by 0.009 eV or less in HSE06-D3(BJ) and RPBE (under 1%), and by 0.031 eV in rev-vdW-DF2 (3%). In the 38 quickest of 64 cases that were repeated whole, r²SCAN+rVV10's values differed by a median 0.013 eV (1%). But three of those searches ended with another path or site, and had values up to fourfold, or 1.5 eV, apart. RPBE has no dispersion term, so can put a state that dispersion binds, as it does a large adsorbed molecule, far too high. The methods' agreement is therefore also counted without it. A value “on a cluster” is a hybrid's on the slab, corrected to the named method on a cluster that is cut from it, and so isn't independent of that hybrid's."}], "members": [{"member": "H₂", "r²SCAN+rVV10": 1.68, "HSE06-D3(BJ)": 1.56, "rev-vdW-DF2": 1.56, "RPBE": 1.35}, {"member": "H₂O₂", "note": "Its own record lists a doubt.", "r²SCAN+rVV10": 0.22, "HSE06-D3(BJ)": 0.33, "rev-vdW-DF2": 0.22, "RPBE": 0.25}, {"member": "N₂H₄", "r²SCAN+rVV10": 0.55, "HSE06-D3(BJ)": 0.59, "rev-vdW-DF2": 0.47, "RPBE": 0.69}], "agreement": {"margin": 0.03, "all methods but RPBE": {"on_each_member's_sign": {"agree": 3, "disagree": 0}, "on_each_pair's_order": {"agree": 3, "disagree": 0}}, "all methods": {"on_each_member's_sign": {"agree": 3, "disagree": 0}, "on_each_pair's_order": {"agree": 3, "disagree": 0}}, "HSE06-D3(BJ) against r²SCAN+rVV10": {"on_each_member's_sign": {"agree": 3, "disagree": 0}, "on_each_pair's_order": {"agree": 3, "disagree": 0}, "mean_difference": 0.01, "mean_absolute_difference_as_percent_of_the_mean_size": 11.0, "mean_absolute_difference_in_changes_between_members_as_percent_of_their_mean_size": 15.8}, "rev-vdW-DF2 against r²SCAN+rVV10": {"on_each_member's_sign": {"agree": 3, "disagree": 0}, "on_each_pair's_order": {"agree": 3, "disagree": 0}, "mean_difference": -0.0667, "mean_absolute_difference_as_percent_of_the_mean_size": 8.2, "mean_absolute_difference_in_changes_between_members_as_percent_of_their_mean_size": 8.2}, "RPBE against r²SCAN+rVV10": {"on_each_member's_sign": {"agree": 3, "disagree": 0}, "on_each_pair's_order": {"agree": 3, "disagree": 0}, "mean_difference": -0.0533, "mean_absolute_difference_as_percent_of_the_mean_size": 20.4, "mean_absolute_difference_in_changes_between_members_as_percent_of_their_mean_size": 32.2}}}]}